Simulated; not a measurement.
{"formula": "Rh3PdIn4", "space_group": "R-3m", "property": "Bader charges", "method": {"name": "r²SCAN, with Bader's analysis of the density", "program": "our DFT code", "known_error": "In our tests on over 100 crystals, our DFT code's and VASP's mean charges of an element differed by 0.01 e in the median, and by about 0.3 e at most, in perchlorates, where our DFT code's match a calculation with all the electrons."}, "notes": ["A Bader charge is not an oxidation state: in a salt it's usually smaller, and in an alloy it also counts how the atoms share the space.", "Our own script averages the atoms' charges, and gives any maximum of the density on a bond between two like atoms of a non-metal or metalloid to those atoms.", "Electrons between the atoms, as in an electride, count as an atom's unless the density has a maximum there."], "values": {"mean_charges_e": {"Rh": -0.71, "Pd": -0.57, "In": 0.67}, "mean_basin_volumes_Å3": {"Rh": 18.3, "Pd": 17.7, "In": 15.3}}, "structure": {"cell": {"a": 4.552, "c": 22.332}, "sites": [["Rh", "3a", 0, 0, 0], ["Rh", "6c", 0, 0, 0.25], ["Pd", "3b", 0, 0, 0.5], ["In", "6c", 0, 0, 0.1239], ["In", "6c", 0, 0, 0.374]], "relaxed_in": "r²SCAN", "starting_structure": "a calculated one from the Alexandria database"}, "ground_state": {"method": "r²SCAN", "program": "our DFT code", "energy_above_hull_meV_per_atom": 24, "magnetic_order": "none"}, "run_times": {"this_property": ["Our DFT code, r²SCAN single point with Bader charges (8 atoms, 864 k-points): 32 s on 4 vCPUs (AMD EPYC)."]}}